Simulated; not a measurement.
{"formula": "Ga2GeS", "space_group": "I-42d", "property": "elastic stiffness", "method": {"name": "r²SCAN, from the stresses under strains of about 1% with the atoms relaxed, at 0 K", "program": "dft", "known_error": "In our tests of r²SCAN on semiconductors and insulators without moments, the bulk modulus was typically 6% from the measured one (167 crystals), and the shear modulus 4%, mostly too high (57)."}, "notes": ["The constants are the independent ones, in Voigt's notation, with x along a and y in the plane of a and b.", "The first three moduli are a polycrystal's, as Hill's means of Reuss's and Voigt's bounds, and they give the sound speeds and the Debye temperature. The hydrostatic bulk modulus is a single crystal's, in the limit of zero pressure. The minimum conductivity is Cahill's estimate of what vibrations alone would carry in the same solid fully disordered, at high temperature, and isn't the crystal's.", "An elastically stable crystal can still have unstable vibrations.", "The remaining notes are on the crystal's structure and ground state.", "The gap in r²SCAN is typically 20 to 30% too narrow, by our tests."], "values": {"bulk_modulus_GPa": 64.6, "shear_modulus_GPa": 38.4, "young_modulus_GPa": 96.2, "poisson_ratio": 0.25, "elastically_stable": true, "elastic_constants_GPa": {"C11": 97.5, "C12": 51.1, "C13": 45.3, "C33": 103, "C44": 48.6, "C66": 53.4}, "density_g_per_cm3": 4.59, "hydrostatic_bulk_modulus_GPa": 64.6, "bulk_modulus_bounds_GPa": [64.6, 64.6], "shear_modulus_bounds_GPa": [36.3, 40.6], "universal_anisotropy_index": 0.58, "bulk_over_shear_modulus": 1.68, "young_moduli_along_x_y_z_GPa": [65.1, 65.1, 75.6], "linear_compressibilities_along_x_y_z_per_TPa": [5.16, 5.16, 5.16], "longitudinal_sound_speed_km_per_s": 5.02, "transverse_sound_speed_km_per_s": 2.89, "mean_sound_speed_km_per_s": 3.21, "debye_temperature_K": 341, "minimum_lattice_thermal_conductivity_W_per_m_K": 0.76}, "structure": {"cell": {"a": 5.582, "c": 11.331}, "sites": [["Ga", "8d", 0.2438, 0.25, 0.125], ["Ge", "4a", 0, 0, 0], ["S", "4b", 0, 0, 0.5]], "relaxed_in": "r²SCAN", "starting_structure": "a calculated one from the Alexandria database"}, "ground_state": {"method": "r²SCAN", "program": "dft", "energy_above_hull_meV_per_atom": 11, "magnetic_order": "none"}, "run_times": {"this_property": ["r²SCAN relaxation in a fixed cell for the elastic constants, 2 runs (8 atoms, 147 k-points, 4 steps): 10 to 11 s each on 16 vCPUs (AMD EPYC).", "r²SCAN relaxation in a fixed cell for the elastic constants, 2 runs (8 atoms, 147 k-points): 26 s (4 steps) and 29 s (5 steps) on 4 vCPUs (AMD EPYC).", "Together these used 9.3 vCPU-minutes."]}}